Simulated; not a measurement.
{"formula": "ZrTeS", "space_group": "P-3m1", "property": "random alloy", "of": {"alloy": "Zr(Te1-xSx)2", "x": 0.5}, "method": {"name": "r²SCAN+rVV10 on a special quasirandom cell of 81 atoms, at 0 K and without the entropy of mixing; the gap is HSE06's without spin–orbit coupling, self-consistent on one k-point, plus what a dense mesh adds in the end members, and with degenerate band edges averaged", "program": "The DFT code, and icet 4.0 for the arrangement"}, "notes": ["Those differ slightly, which adds to the error of any difference between the runs, and can by itself fail a check.", "A point with no name holds a band edge of an end member, and in the alloy may lie on a valley's slope.", "The distances are means over each shared site's 3 nearest atoms.", "Coordinates of k are in the reciprocal axes of the conventional cell."], "structure": {"cell": {"a": 3.831, "c": 6.587}, "sites": [["Zr", "1a", 0, 0, 0], [{"Te": 0.5, "S": 0.5}, "2d", "1/3", "2/3", 0.243]], "relaxed_in": "r²SCAN+rVV10", "starting_structure": "one between the relaxed ZrTe2 and ZrS2, both begun in the structure of ZrTe2, which is a calculated one from the Materials Project"}, "values": {"band_gap_eV": 0.51, "band_gap_with_spin_orbit_eV": null, "gap_type": "indirect", "valence_top_at": "Γ", "conduction_bottom_at": "L", "least_direct_gap_at_the_points_calculated_eV": 1.26, "gaps_to_the_conduction_edge_at_other_points_eV": {"near k = (0, 0.35, 0.33)": 0.7}, "bowing_at_this_x_eV": null, "end_members_gaps_in_this_structure_eV": {"ZrS2": 1.67}, "mixing_energy_meV_per_atom": 20.8, "interaction_parameter_eV_per_shared_site": 0.125, "formation_energy_eV_per_atom": -1.406, "density_g_per_cm3": 4.98, "volume_Å3_per_atom": 27.9, "volume_above_vegards_law_percent": 4.6, "mean_nearest_neighbour_distances_Å": {"Zr–Te": 2.91, "Zr–S": 2.57}}, "ground_state": {"method": "r²SCAN+rVV10", "program": "dft", "energy_above_hull_meV_per_atom": 21}, "notes_on_the_results": {"notes": ["The gap with spin–orbit coupling has no value, since the coupling was calculated in r²SCAN+rVV10, whose gap is too small here, beside the coupling's strength in these elements, for its change to be carried over safely to HSE06.", "The bowing has no value, since ZrTe2 has no gap in this structure.", "The structure is the supercell's average, in ZrTe2's symmetry, and the atoms lie up to 0.39 Å from its sites. A learned potential took the relaxation's first steps, and DFT finished it.", "The formation energy is relative to ω-Zr (lower in r²SCAN+rVV10 than its usual form), orthorhombic S₈ and trigonal Te.", "Another structure of this formula, one built by analogy with a form of TiTeS, in space group P3m1, lies 13 meV per atom below the crystal. That structure has a formation energy of −1.419 eV per atom and 26.9 Å³ per atom, and is listed with 3 atoms in its primitive cell. On its own mesh of k-points, that structure's gap is zero in r²SCAN+rVV10."], "on_the_method": {"known_error": "In our tests on 27 semiconductors to which it gave under 1 eV, HSE06 missed the measured gap by 0.2 eV on average."}}, "run_times": {"this_property": ["r²SCAN+rVV10 single point, 8 runs (3 atoms): from 5 s (144 k-points, spin-polarised) to 9 s (196 k-points, spin-polarised) on 4 vCPUs, summing to 53 s.", "r²SCAN+rVV10 relaxation, 5 runs (3 atoms): from 7 s (144 k-points, 6 steps) to 19 s (450 k-points, 7 steps) on 4 vCPUs, summing to 53 s.", "r²SCAN+rVV10 relaxation, 2 runs (6 steps): 9 s (3 atoms, 2,890 k-points) and 2.7 min (81 atoms, 2×2×2 k-mesh) on 16 vCPUs (AMD EPYC).", "r²SCAN+rVV10 single point with band energies, 6 runs (3 atoms): from 3 s (27 k-points, bands at 5 k-points) to 11 s (576 k-points, bands at 943 k-points) on 4 vCPUs, summing to 45 s.", "r²SCAN+rVV10 single point with band energies (81 atoms, 1 k-point, bands at 13 k-points): 3.3 min on 16 vCPUs (Intel Xeon).", "r²SCAN+rVV10 single point with density of states (3 atoms, 1,944 k-points): 8 s on 4 vCPUs (AMD EPYC 9R45).", "r²SCAN+rVV10+SOC single point with density of states (3 atoms, 1,944 k-points): 8 s on 16 vCPUs (AMD EPYC).", "r²SCAN+rVV10+SOC single point with band energies, 2 runs (3 atoms): 4 s (27 k-points, bands at 5 k-points) and 45 s (1,944 k-points, bands at 9 k-points) on 4 vCPUs (Intel Xeon).", "r²SCAN+rVV10+SOC single point with band energies (81 atoms, 1 k-point, bands at 2 k-points): 92 s on 16 vCPUs (AMD EPYC).", "The learned potential PET-MAD, first guess at the structure, which DFT may not use (3 atoms): 9 s on 4 vCPUs (Intel Xeon).", "The learned potential PET-MAD, relaxations of the shaken end members, with the choice of their supercell (81 atoms): 25 s on 4 vCPUs (Intel Xeon).", "HSE06 single point with band energies (3 atoms, 196 k-points, bands at 5 k-points): 40 s on 16 vCPUs (Intel Xeon).", "HSE06 single point with band energies, 2 runs (3 atoms, bands at 5 k-points): 10 s (288 k-points) and 10 s (27 k-points) on 16 vCPUs (Intel Xeon).", "icet and the learned potential PET-MAD, search for a special quasirandom structure, and its relaxation to start DFT from (81 atoms): 36 s on 4 vCPUs (Intel Xeon).", "HSE06 single point with unfolded bands, 2 runs (81 atoms, 1 k-point): 52 min (bands at 3 k-points) and 57 min (bands at 1 k-point) on 16 vCPUs.", "Together these used 32 vCPU-hours.", "Of these, the runs added for a random alloy's supercell (methods run: r²SCAN+rVV10, a learned potential, HSE06, r²SCAN+rVV10+SOC) used 32 vCPU-hours.", "A calculation may also rest on runs that weren't added for it.", "Its runs, timed or not, include those on its pure end members."]}}